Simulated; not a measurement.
{"molecule": "TeI3", "what": "The cross section and rate for the ionisation of tellurium triiodide by electrons, with its polarisability, in the gas", "formula": "I3Te", "about": "Each species is calculated as one molecule in vacuum, in its lowest form found. Molecules are chosen to fill series, and some have never been made.", "series": ["The ions of MI3, in the gas", "The ions of TeX3, in the gas", "The ions of TeIₙ, in the gas"], "method": {"structure": "The lowest form found of the neutral, a doublet, from starts that the learned potential OrbMol-v2 proposed. It was relaxed in ωB97X-D3(BJ), in PySCF.", "cross_section": "The binary-encounter-Bethe (BEB) model of Kim and Rudd (Phys. Rev. A 50, 3954), a formula with no fitted constant, on the binding and kinetic energies of Hartree–Fock orbitals from PySCF 2.15.1. Those are in def2-TZVP. The level with the largest share (90%) of the orbital that ωB97X-D3(BJ)'s ion lacks is moved to ωB97M-V's vertical ionisation energy, as is any that lies above that, and the others keep Hartree–Fock's energies, which are often too deep. The rates depend strongly on those levels, so they're rougher than the peak. It's the total over all the ions that a collision gives, but leaves out excitation followed by autoionisation. Orbitals of like energies are listed together. Atoms beyond Ne have that basis uncontracted, and SBKJC core potentials, after Huo and Kim (Chem. Phys. Lett. 319, 576). Ionisation from those cores is left out.", "on_G₀W₀'s_levels": "The same sum, on ωB97X-D3(BJ)'s orbitals in that basis, with their binding energies from PySCF's G₀W₀ (density-fitted, by analytic continuation), and with no level moved. Each estimates a band of the photoelectron spectrum, without spin–orbit coupling, though beyond about 20 eV a real band often breaks up into satellites. Levels that DFT puts deeper than 40 eV only keep DFT's energies, and are marked so. A level's make-up is Löwdin's, in the free atoms' orbitals. Each spin has levels of its own, which only roughly stand for the ion's multiplets.", "dipole_and_polarisability": "ωB97M-V without its VV10 term, in PySCF, with all electrons in x2c-TZVPPall and diffuse functions. The polarisability is the electronic part alone, from the dipole in small static fields."}, "checks_against_measurements": ["On 13 measured peak cross sections of main-group molecules (etchants, CO2 and halides of Si, Ga, Ge and Sn), BEB on Hartree–Fock's levels is off by a mean of 1.54 Å² (20.6%), and it misses the limits that were set beforehand (20% in values, 50% in their differences, and 85% of those with the right sign). Its mean signed error is -9.8%, and its largest is 3.71 Å². Its differences between related molecules are 38% off, and 10 of the 11 that are clearly not zero have the right sign. On those 13, BEB on G₀W₀'s levels is off by 22.7%, and misses the limits too. On 7 more (alcohols, oxides of nitrogen and C2H2), which are too few to judge, the two are off by 12.5% and 20.6%, or 16.1% and 19.5% with a rough value for SiMe4.", "The rates, and the cross sections away from the peak, aren't checked.", "On 240 measured photoelectron bands up to 20 eV, of 50 small closed-shell molecules with no metal (matched in order), G₀W₀ is off by a mean of 0.24 eV (1.6%) and at most 1.0 eV, which passes the limit of 3% that was set beforehand. On 58 measured first bands of closed shells, many with heavy atoms, G₀W₀ is off by a mean of 0.15 eV (1.3%) and at most 0.5 eV, which passes the limit of 3% that was set beforehand. Radicals' aren't checked.", "On 16 measured polarisabilities (of hydrides, halides, three metallocenes and OsO4), ωB97M-V is off by a mean of 0.31 Å³ (3.6%), which passes the limit of 6% that was set beforehand, as do its trends. It had no case like this one, so this counts as unchecked."], "vertical_ionisation_energy_eV": {"ωB97M-V": 8.02, "PBE0-D3(BJ)": 7.92, "r²SCAN-D4": 7.85, "B2GP-PLYP-D3(BJ)": 7.84, "CCSD(T)": 7.75}, "Hartree–Fock_orbitals_[binding_eV,kinetic_eV,electrons]": [[8.7, 16.1, 1, "moved to the ionisation energy"], [9.3, 14.4, 1], [9.8, 14.5, 1], [10.1, 13.7, 4], [10.4, 13.1, 2], [10.8, 13.1, 2], [11.3, 12.4, 2], [12.0, 11.2, 1], [13.0, 11.1, 1], [13.3, 12.3, 2], [13.6, 12.4, 1], [14.0, 12.0, 1], [20.7, 12.0, 1], [21.7, 12.1, 1], [24.1, 10.0, 2], [24.7, 10.2, 2], [26.7, 8.0, 2]], "BEB_cross_section_Å²": {"10 eV": 0.436, "12 eV": 2.53, "15 eV": 6.56, "20 eV": 11.9, "30 eV": 17.5, "50 eV": 20.4, "70 eV": 19.9, "100 eV": 18.1, "200 eV": 12.9, "500 eV": 7.02, "1000 eV": 4.12}, "its_peak": {"eV": 53, "Å²": 20.4}, "BEB_rate_coefficient_for_Maxwellian_electrons_m³_per_s": {"kT = 2 eV": {"value": 1.2e-15, "with_the_methods'_highest_and_lowest_ionisation_energies": [1.2e-15, 1.3e-15]}, "kT = 3 eV": {"value": 8.4e-15, "with_the_methods'_highest_and_lowest_ionisation_energies": [8.4e-15, 8.6e-15]}, "kT = 5 eV": {"value": 4.5e-14, "with_the_methods'_highest_and_lowest_ionisation_energies": [4.5e-14, 4.6e-14]}, "kT = 10 eV": {"value": 1.9e-13, "with_the_methods'_highest_and_lowest_ionisation_energies": [1.9e-13, 1.9e-13]}}, "on_G₀W₀'s_levels": {"G₀W₀_levels_[binding_eV,kinetic_eV,electrons,make-up]": [[8.1, 16.2, 1, "61% I 5p, 34% Te 5p"], [9.1, 14.7, 1, "77% I 5p"], [9.4, 14.4, 2, "92% I 5p"], [9.6, 13.7, 3, "99% I 5p"], [9.9, 13.3, 2, "97% I 5p"], [10.0, 12.9, 1, "99% I 5p"], [10.3, 13.4, 1, "95% I 5p"], [10.7, 12.5, 2, "98% I 5p"], [11.4, 11.1, 1, "63% I 5p, 35% Te 5p"], [12.0, 11.0, 1, "53% Te 5p, 44% I 5p"], [12.7, 12.5, 3, "55% I 5p, 36% Te 5p"], [12.9, 12.1, 1, "59% I 5p, 33% Te 5p"], [18.7, 12.3, 1, "49% I 5s, 40% Te 5s"], [19.1, 12.4, 1, "52% I 5s, 39% Te 5s"], [21.0, 10.2, 3, "88% I 5s"], [21.3, 10.6, 1, "91% I 5s"], [23.0, 8.1, 2, "50% I 5s, 40% Te 5s"]], "BEB_cross_section_Å²": {"10 eV": 0.712, "12 eV": 3.49, "15 eV": 8.14, "20 eV": 13.8, "30 eV": 20.0, "50 eV": 22.8, "70 eV": 22.1, "100 eV": 19.8, "200 eV": 14.1, "500 eV": 7.6, "1000 eV": 4.45}, "its_peak": {"eV": 51, "Å²": 22.8}, "BEB_rate_coefficient_for_Maxwellian_electrons_m³_per_s": {"kT = 2 eV": 1.6e-15, "kT = 3 eV": 1e-14, "kT = 5 eV": 5.4e-14, "kT = 10 eV": 2.2e-13}, "agreement": "Its first level, at 8.10 eV, is 1% below ωB97M-V's vertical ionisation energy without its spin–orbit shift. Its peak is 12% above that on Hartree–Fock's levels, and its rate at kT = 3 eV is 25% above theirs."}, "in_ωB97M-V": {"dipole_moment_D": 1.01, "mean_polarisability_Å³": 25.6}, "atoms_in_ωB97X-D3(BJ)_Å": "Te 0.000 0.000 0.000; I -1.320 -1.548 1.867; I -2.148 1.281 -0.810; I 1.706 2.156 -0.260", "run_times": ["ωB97X-D3(BJ) relaxations of a neutral species, with its vibrations, and its single points in four functionals and with spin–orbit coupling, and its ions at that structure, its Hartree–Fock orbitals and its dipole in small fields, in PySCF (4 atoms): 569 s on 8 vCPUs (AMD EPYC).", "ωB97X-D3(BJ) single points of a neutral and its cation, with the neutral's Hartree–Fock orbitals and G0W0 levels, in PySCF (4 atoms): 123 s on 8 vCPUs (AMD EPYC)."]}